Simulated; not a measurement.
{"what": "The passage of one Zn atom through monolayer 1H-NbS₂ with no defect.", "series": ["Metals through monolayer 1H-NbS₂ with no defect (the metal changes)", "Zn through openings in monolayer 1H-NbS₂ (the opening changes)", "Zn through sheets with no defect (the sheet changes)"], "method": "Plane-wave PAW DFT in our DFT code, with a smooth cutoff about 360 eV, Gaussian smearing of 0.1 eV, a dipole correction and a search for lower electronic states at each minimum and top. Structures, and every value that names no other method, are from rev-vdW-DF2 on a shifted 2×2 k-mesh, at its own lattice constant. The values of r²SCAN+rVV10, RPBE are single points at those structures, and not their own minima or saddles. RPBE has no dispersion. In our tests r²SCAN+rVV10 made cells of this sheet magnetic with no guest, which is probably false and makes that method's values noisy. Each value under energies includes the change that rev-vdW-DF2 gave on a shifted 4×4 k-mesh. The periodic cell is neutral, with one guest, and the sheet free-standing, with no substrate, metal film or field. Energies are static, with no zero-point or thermal terms, and with collinear spin and no spin–orbit coupling.", "search": "The learned potential PET-MAD-S 1.6 proposed the structures: it dropped the atom on up to ten spots of each face (or of one, where they're alike) and put it at 16 random places in the sheet, all within 2.5 Å of the cell's middle, and relaxed 14 ways through, of which 3 had their minima relaxed in DFT. The minima and tops given here were then relaxed in rev-vdW-DF2, with every atom free and the cell fixed, the tops by a climbing elastic band. The atom was also dropped on any of the usual sites that those lacked in rev-vdW-DF2 itself. The path is the lowest over all those hops, which may be joined through copies by symmetry. Hops that looked far lower than the highest weren't climbed. No path was tried on which the atom stays behind in place of one of the sheet's, so a lower route may exist. The landings and the path were chosen on the coarser k-mesh. In choosing the deepest minimum, one more within 0.15 eV of the lowest was also compared on the finer one.", "lab_check": "The barriers are unchecked, as we found no measured one for a metal's passage through a known opening. Against related measurements, mostly on supported sheets or bulk crystals, r²SCAN+rVV10 missed two of our marks. Taking a top under the free atom's energy plus 0.3 eV as passable, it gave 4 of 5 reported outcomes (3 of them inferred with DFT's help), but not the only one that was blocked, Au at bilayer silica. For K on graphene it gave a binding 46% (0.46 eV) stronger, and a height just over 7% lower, than those on graphite, against marks of 25% and 7%. It met our marks on 6 bond lengths in graphene's holes (1.2% off on average; 4 are EXAFS fits of N-doped carbon powders) and on adatoms' sites and magnetism (5 of 6 right, but not Co's site).", "known_errors": "The search can miss a lower path or minimum. A second one, with other random starts and twice the effort, moved 5 of 58 random cases' barriers by over 0.1 eV: one down by 0.4 eV (53%), and four up by 8 to 14%. Another learned potential led DFT to a barrier over 0.1 eV lower in 2 of 27 (by 4 to 5%), and to such a deeper minimum in 1 of 28 (by 7% of its binding). Cells about twice as large moved 10 barriers by 0.05 eV on average (1.5% of their mean, but 45% of the smallest), and their binding energies by up to 7%, though the cases that depend most on the k-mesh weren't among them. In 4 cases VASP, on the same structures, differed by up to 0.02 eV in the barrier (at most 8%) and up to 0.13 eV in the binding energy (29% of that one).", "definitions": "A minimum counts if the guest has pulled none of the sheet's atoms from its place, or else only where no other was found. A landing is the lowest such one that an atom dropped from that side relaxed into, which can lie within the sheet, or at which the proposed paths stopped at over 2.1 Å from the middle on that side, if the way from there has the same top. A barrier is the path's top over that landing, so it leaves out the energy to get away again afterwards. The binding energy is the free atom's and the empty sheet's, less that of the deepest minimum that counts, which needn't lie on the path. A height is over the sheet's middle plane, as that lies about the atom. The solid metal is hcp Zn.", "empty_sheet": {"cell": "Nb16S32", "unstrained_lattice_constant_A": 3.332, "faces_are_alike": true, "widest_straight_channel_radius_to_the_nuclei_A": 1.91, "cell_moment_muB": {"rev-vdW-DF2": 0.0, "r²SCAN+rVV10": 0.0, "RPBE": 0.03}, "work_function_of_the_upper_face_eV": 6.26}, "free_atom_moment_muB": {"rev-vdW-DF2": 0.0, "r²SCAN+rVV10": 0.0, "RPBE": 0.0}, "energies": {"barrier_from_above_eV": {"rev-vdW-DF2": 3.25, "r²SCAN+rVV10": 3.3, "RPBE": 3.27}, "binding_energy_eV": {"rev-vdW-DF2": 1.16, "r²SCAN+rVV10": 1.24, "RPBE": 0.62}, "top_over_the_free_atom_eV": {"rev-vdW-DF2": 2.09, "r²SCAN+rVV10": 2.06, "RPBE": 2.65}, "deepest_minimum_over_the_solid_metal_eV": {"rev-vdW-DF2": -0.06}, "top_over_the_solid_metal_eV": {"rev-vdW-DF2": 3.2}}, "agreement": {"barrier_from_above": "The 3 functionals span 0.05 eV (2% of rev-vdW-DF2's value), and agree on the sign.", "binding_energy": "The 3 functionals span 0.62 eV (53% of rev-vdW-DF2's value), and agree on the sign.", "top_over_the_free_atom": "The 3 functionals span 0.59 eV (28% of rev-vdW-DF2's value), and agree on the sign."}, "rates": {"about": "log₁₀ of the passages a second of an atom at the upper landing, by Arrhenius's law with an assumed, and not calculated, attempt frequency of 10¹³ per second. It leaves out getting away on the far side, and the atom's leaving by easier ways.", "at_100_C": {"rev-vdW-DF2": -30.9, "r²SCAN+rVV10": -31.6, "RPBE": -31.2, "spread_in_decades": 0.7}, "at_400_C": {"rev-vdW-DF2": -11.3, "r²SCAN+rVV10": -11.7, "RPBE": -11.5, "spread_in_decades": 0.4}}, "landing_from_above": {"height_A": 2.78, "nearest_neighbours_A": {"S": [2.3, 2.3, 2.3], "Nb": [2.85]}, "guest_hirshfeld_moment_muB": 0.0, "guest_bader_charge_e": 0.81, "largest_move_of_a_sheet_atom_A": 0.12, "cell_moment_muB": {"rev-vdW-DF2": 0.0, "r²SCAN+rVV10": 0.06, "RPBE": 0.0}, "work_function_of_the_upper_face_eV": 5.65}, "top_of_the_path": {"height_A": 0.44, "nearest_neighbours_A": {"S": [2.21, 2.29, 2.34], "Nb": [2.64, 2.71, 2.81]}, "guest_hirshfeld_moment_muB": 0.0, "guest_bader_charge_e": 0.6, "sheet_bonds_opened": ["Nb–S from 2.49 to 4.00 Å", "Nb–S from 2.49 to 4.38 Å", "Nb–S from 2.47 to 2.98 Å"], "largest_move_of_a_sheet_atom_A": 1.38, "cell_moment_muB": {"rev-vdW-DF2": 0.0, "r²SCAN+rVV10": 2.23, "RPBE": 0.0}, "work_function_of_the_upper_face_eV": 5.9, "energy_of_bending_the_sheet_alone_eV": 4.25}, "path": {"about": "From above to below, in rev-vdW-DF2, without the finer mesh. Energies count from the landing from above, and the images' include the smearing's entropy.", "steps": [{"minimum_eV": 0.0, "height_A": 2.78, "nearest_neighbours_A": {"S": [2.3, 2.3, 2.3], "Nb": [2.85]}}, {"hop": "climbed", "top_eV": 3.31, "images_height_A": [2.78, 2.3, 1.24, 0.44, -0.27, -1.07, -1.89, -2.45, -2.78], "images_eV": [0.0, 0.82, 1.93, 3.29, 3.29, 2.48, 1.02, 0.78, 0.0], "images_cell_moment_muB": [0, 0, 0, 0, 0, 0, 0, 0, 0]}, {"minimum_eV": 0.0, "height_A": -2.78, "nearest_neighbours_A": {"S": [2.3, 2.3, 2.3], "Nb": [2.85]}}], "higher_paths_tops_eV": [3.41]}, "structures": {"about": "Cartesian positions in Å, from rev-vdW-DF2, of the guest and of 24 of the sheet's atoms about its way.", "cell": [[13.329, 0.0, 0.0], [-6.664, 11.543, 0.0], [0.0, 0.0, 17.0]], "empty": ["Nb 0.02 1.92 0.00", "S 1.66 0.96 1.58", "S 1.66 0.96 -1.58", "S -0.01 3.85 1.56", "S -0.01 3.85 -1.56", "Nb 1.66 -0.95 0.00", "S 3.32 -1.92 1.56", "S 3.32 -1.92 -1.56", "Nb 3.31 1.93 0.00", "S -5.00 0.96 1.58", "S -5.00 0.96 -1.58", "Nb -3.31 -3.85 0.00", "Nb -5.00 -0.96 0.00", "S -3.34 -1.92 1.56", "S -3.34 -1.92 -1.56", "Nb -3.35 1.93 0.00", "S -1.67 0.96 1.55", "S -1.67 0.96 -1.55", "S -3.33 3.85 1.58", "S -3.33 3.85 -1.58", "Nb -0.02 -3.84 0.00", "Nb -1.66 -0.98 0.00", "S 0.00 -1.92 1.57", "S 0.00 -1.92 -1.57"], "landing_from_above": ["Zn 1.66 -0.96 2.74", "Nb -0.08 1.93 0.00", "S 1.66 1.01 1.55", "S 1.66 1.01 -1.53", "S 0.00 3.85 1.57", "S 0.01 3.85 -1.57", "Nb 1.67 -0.96 -0.12", "S 3.37 -1.95 1.55", "S 3.37 -1.94 -1.54", "Nb 3.40 1.93 -0.01", "S -5.00 0.97 1.56", "S -5.00 0.97 -1.54", "Nb -3.36 -3.86 0.00", "Nb -4.97 -0.96 0.00", "S -3.33 -1.92 1.57", "S -3.33 -1.93 -1.57", "Nb -3.29 1.90 0.01", "S -1.67 0.97 1.61", "S -1.68 0.97 -1.60", "S -3.34 3.85 1.56", "S -3.34 3.85 -1.54", "Nb 0.03 -3.91 -0.01", "Nb -1.71 -0.90 0.00", "S -0.04 -1.95 1.55", "S -0.04 -1.94 -1.53"], "top_of_the_path": ["Zn -0.69 0.13 0.44", "Nb 0.53 2.42 1.18", "S 1.96 0.71 1.97", "S 1.36 1.08 -1.04", "S 0.06 4.47 2.13", "S -0.04 3.65 -0.95", "Nb 1.83 -1.06 0.01", "S 3.39 -1.99 1.57", "S 3.40 -1.92 -1.60", "Nb 3.37 1.94 0.19", "S -4.98 0.86 1.50", "S -5.03 1.08 -1.64", "Nb -3.34 -3.95 -0.25", "Nb -5.08 -0.96 -0.29", "S -3.17 -1.82 0.95", "S -3.79 -2.21 -2.20", "Nb -3.43 2.02 0.09", "S -1.62 1.55 1.85", "S -1.93 0.70 -1.46", "S -3.47 3.93 1.69", "S -3.23 3.85 -1.46", "Nb -0.03 -3.94 -0.25", "Nb -1.83 -1.63 -1.16", "S -0.10 -1.94 1.25", "S 0.34 -2.05 -1.94"]}, "run_times": ["relaxation with rev-vdW-DF2 in our DFT code (3 atoms): 11 s on 8 vCPUs (AMD EPYC).", "starting structures, relaxed by the learned potential PET-MAD-S 1.6 (48 atoms): 43 s on 4 vCPUs (AMD EPYC).", "rev-vdW-DF2 relaxations in our DFT code, with searches for lower electronic states, 9 runs (48 to 49 atoms): 61 to 330 s each on 16 vCPUs (AMD EPYC, Intel Xeon).", "a search for resting places and paths, by the learned potential PET-MAD-S 1.6 (49 atoms): 760 s on 8 vCPUs (AMD EPYC).", "rev-vdW-DF2 climbing elastic band in our DFT code, with a search for lower electronic states at its top, 3 runs (49 atoms): 298 to 436 s each on 16 vCPUs (AMD EPYC, Intel Xeon).", "single points in our DFT code, with searches for lower electronic states, by rev-vdW-DF2, r²SCAN+rVV10, RPBE, 5 runs (1 to 49 atoms): 28 to 1,785 s each on 16 vCPUs (AMD EPYC, AMD EPYC 9755, Intel Xeon).", "single points in our DFT code, with searches for lower electronic states, by rev-vdW-DF2 (48 atoms): 279 s on 16 vCPUs (Intel Xeon).", "rev-vdW-DF2 relaxation of the solid metal in our DFT code (2 atoms): 35 s on 8 vCPUs (Intel Xeon)."]}